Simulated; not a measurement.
{"series": "Ions by the loss of X from TeO2X, in the gas", "what_changes": "the ligand X", "about": "These values are gathered from the members' own records, and the series may have further members that aren't given here. A pair of members is compared in the methods that have both. The methods disagree on it if two put it in opposite orders, each by more than any stated margin, and it's otherwise too close to tell if one is within that margin. Signs are counted likewise. A percentage is null where the mean size is within the margin. Agreement between methods doesn't show that they're right.", "quantities": [{"quantity": "the threshold at 0 K of dissociative attachment, with the electron on what is lost, in eV", "methods_and_checks": ["A threshold is the least energy that an electron has to bring for the parts at rest, with no barrier or resonance calculated, and a negative one means that the step gives out energy. Single points in PySCF, in a triple-zeta basis with diffuse functions (quadruple zeta for CCSD(T)), on ωB97X-D3(BJ) structures, with a shared spin–orbit shift and, unless the value is vertical, zero-point energy. A member may never have been made. Each ion has the lowest form that any start reached. Other isomers weren't searched for, and may lie lower. Thresholds of attachment aren't checked against measurements."], "members": [{"member": "e⁻ + TeO2F → TeO2 + F⁻ (X = F)", "ωB97M-V": -0.75, "PBE0-D3(BJ)": -0.66, "r²SCAN-D4": -0.67, "B2GP-PLYP-D3(BJ)": -1.17, "CCSD(T)": -1.01}, {"member": "e⁻ + TeO2Cl → TeO2 + Cl⁻ (X = Cl)", "ωB97M-V": -2.31, "PBE0-D3(BJ)": -2.11, "r²SCAN-D4": -2.17, "B2GP-PLYP-D3(BJ)": -2.65, "CCSD(T)": -2.57}, {"member": "e⁻ + TeO2Br → TeO2 + Br⁻ (X = Br)", "ωB97M-V": -2.55, "PBE0-D3(BJ)": -2.27, "r²SCAN-D4": -2.26, "B2GP-PLYP-D3(BJ)": -2.72, "CCSD(T)": -2.69}, {"member": "e⁻ + TeO2(OH) → TeO2 + OH⁻ (X = OH, hydroxo)", "ωB97M-V": -0.04, "PBE0-D3(BJ)": 0.09, "r²SCAN-D4": -0.01, "B2GP-PLYP-D3(BJ)": -0.46, "CCSD(T)": -0.37}], "agreement": {"margin": 0.05, "all methods": {"on_each_member's_sign": {"agree": 3, "disagree": 1}, "on_each_pair's_order": {"agree": 6, "disagree": 0}}, "PBE0-D3(BJ) against ωB97M-V": {"on_each_member's_sign": {"agree": 3, "disagree": 0, "too_close_to_tell": 1}, "on_each_pair's_order": {"agree": 6, "disagree": 0}, "mean_difference": 0.175, "mean_absolute_difference_as_percent_of_the_mean_size": 12.4, "mean_absolute_difference_in_changes_between_members_as_percent_of_their_mean_size": 7.0}, "r²SCAN-D4 against ωB97M-V": {"on_each_member's_sign": {"agree": 3, "disagree": 0, "too_close_to_tell": 1}, "on_each_pair's_order": {"agree": 6, "disagree": 0}, "mean_difference": 0.135, "mean_absolute_difference_as_percent_of_the_mean_size": 9.6, "mean_absolute_difference_in_changes_between_members_as_percent_of_their_mean_size": 9.2}, "B2GP-PLYP-D3(BJ) against ωB97M-V": {"on_each_member's_sign": {"agree": 3, "disagree": 0, "too_close_to_tell": 1}, "on_each_pair's_order": {"agree": 6, "disagree": 0}, "mean_difference": -0.338, "mean_absolute_difference_as_percent_of_the_mean_size": 23.9, "mean_absolute_difference_in_changes_between_members_as_percent_of_their_mean_size": 9.1}, "CCSD(T) against ωB97M-V": {"on_each_member's_sign": {"agree": 3, "disagree": 0, "too_close_to_tell": 1}, "on_each_pair's_order": {"agree": 6, "disagree": 0}, "mean_difference": -0.247, "mean_absolute_difference_as_percent_of_the_mean_size": 17.5, "mean_absolute_difference_in_changes_between_members_as_percent_of_their_mean_size": 6.3}}}, {"quantity": "the threshold at 0 K of dissociative ionisation, in eV", "methods_and_checks": ["A threshold is the least energy that an electron has to bring for the parts at rest, with no barrier or resonance calculated, and a negative one means that the step gives out energy. Single points in PySCF, in a triple-zeta basis with diffuse functions (quadruple zeta for CCSD(T)), on ωB97X-D3(BJ) structures, with a shared spin–orbit shift and, unless the value is vertical, zero-point energy. A member may never have been made. Each ion has the lowest form that any start reached. Other isomers weren't searched for, and may lie lower. The check that follows covers only the members that are marked as within it. On 16 measured thresholds of dissociative ionisation (of halomethanes, three hydrides and three carbonyls), ωB97M-V is off by a mean of 0.25 eV (2.1%), which passes the limit of 3% that was set beforehand, as do its trends."], "members": [{"member": "e⁻ + TeO2F → TeO2⁺ + F + 2 e⁻ (X = F)", "note": "In the reference determinant of CCSD(T), TeO2⁺ is a mixture of spins (⟨S²⟩ is 0.92, against 0.75 for a pure doublet), which makes CCSD(T) less sure.", "ωB97M-V": 13.29, "PBE0-D3(BJ)": 13.21, "r²SCAN-D4": 13.27, "B2GP-PLYP-D3(BJ)": 13.08, "CCSD(T)": 13.25}, {"member": "e⁻ + TeO2Cl → TeO2⁺ + Cl + 2 e⁻ (X = Cl)", "note": "In the reference determinant of CCSD(T), TeO2⁺ is a mixture of spins (⟨S²⟩ is 0.92, against 0.75 for a pure doublet), which makes CCSD(T) less sure.", "ωB97M-V": 11.98, "PBE0-D3(BJ)": 12.06, "r²SCAN-D4": 12.05, "B2GP-PLYP-D3(BJ)": 11.75, "CCSD(T)": 11.87}, {"member": "e⁻ + TeO2Br → TeO2⁺ + Br + 2 e⁻ (X = Br)", "note": "In the reference determinant of CCSD(T), TeO2⁺ is a mixture of spins (⟨S²⟩ is 0.92, against 0.75 for a pure doublet), which makes CCSD(T) less sure.", "ωB97M-V": 11.38, "PBE0-D3(BJ)": 11.65, "r²SCAN-D4": 11.72, "B2GP-PLYP-D3(BJ)": 11.4, "CCSD(T)": 11.48}, {"member": "e⁻ + TeO2(OH) → TeO2⁺ + OH + 2 e⁻ (X = OH, hydroxo)", "note": "In the reference determinant of CCSD(T), TeO2⁺ is a mixture of spins (⟨S²⟩ is 0.92, against 0.75 for a pure doublet), which makes CCSD(T) less sure.", "ωB97M-V": 12.37, "PBE0-D3(BJ)": 12.32, "r²SCAN-D4": 12.26, "B2GP-PLYP-D3(BJ)": 12.17, "CCSD(T)": 12.32}], "agreement": {"margin": 0.05, "all methods": {"on_each_member's_sign": {"agree": 4, "disagree": 0}, "on_each_pair's_order": {"agree": 6, "disagree": 0}}, "PBE0-D3(BJ) against ωB97M-V": {"on_each_member's_sign": {"agree": 4, "disagree": 0}, "on_each_pair's_order": {"agree": 6, "disagree": 0}, "mean_difference": 0.055, "mean_absolute_difference_as_percent_of_the_mean_size": 1.0, "mean_absolute_difference_in_changes_between_members_as_percent_of_their_mean_size": 19.3}, "r²SCAN-D4 against ωB97M-V": {"on_each_member's_sign": {"agree": 4, "disagree": 0}, "on_each_pair's_order": {"agree": 6, "disagree": 0}, "mean_difference": 0.07, "mean_absolute_difference_as_percent_of_the_mean_size": 1.1, "mean_absolute_difference_in_changes_between_members_as_percent_of_their_mean_size": 23.5}, "B2GP-PLYP-D3(BJ) against ωB97M-V": {"on_each_member's_sign": {"agree": 4, "disagree": 0}, "on_each_pair's_order": {"agree": 6, "disagree": 0}, "mean_difference": -0.155, "mean_absolute_difference_as_percent_of_the_mean_size": 1.3, "mean_absolute_difference_in_changes_between_members_as_percent_of_their_mean_size": 12.4}, "CCSD(T) against ωB97M-V": {"on_each_member's_sign": {"agree": 4, "disagree": 0}, "on_each_pair's_order": {"agree": 6, "disagree": 0}, "mean_difference": -0.025, "mean_absolute_difference_as_percent_of_the_mean_size": 0.6, "mean_absolute_difference_in_changes_between_members_as_percent_of_their_mean_size": 10.5}}}, {"quantity": "the threshold at 0 K of dissociative attachment, with the electron on what remains, in eV", "methods_and_checks": ["A threshold is the least energy that an electron has to bring for the parts at rest, with no barrier or resonance calculated, and a negative one means that the step gives out energy. Single points in PySCF, in a triple-zeta basis with diffuse functions (quadruple zeta for CCSD(T)), on ωB97X-D3(BJ) structures, with a shared spin–orbit shift and, unless the value is vertical, zero-point energy. A member may never have been made. Each ion has the lowest form that any start reached. Other isomers weren't searched for, and may lie lower. Thresholds of attachment aren't checked against measurements."], "members": [{"member": "e⁻ + TeO2F → TeO2⁻ + F (X = F)", "ωB97M-V": 0.27, "PBE0-D3(BJ)": 0.24, "r²SCAN-D4": 0.36, "B2GP-PLYP-D3(BJ)": 0.07, "CCSD(T)": 0.21}, {"member": "e⁻ + TeO2Cl → TeO2⁻ + Cl (X = Cl)", "ωB97M-V": -1.04, "PBE0-D3(BJ)": -0.91, "r²SCAN-D4": -0.86, "B2GP-PLYP-D3(BJ)": -1.25, "CCSD(T)": -1.17}, {"member": "e⁻ + TeO2Br → TeO2⁻ + Br (X = Br)", "ωB97M-V": -1.64, "PBE0-D3(BJ)": -1.32, "r²SCAN-D4": -1.19, "B2GP-PLYP-D3(BJ)": -1.6, "CCSD(T)": -1.56}, {"member": "e⁻ + TeO2(OH) → TeO2⁻ + OH (X = OH, hydroxo)", "ωB97M-V": -0.64, "PBE0-D3(BJ)": -0.65, "r²SCAN-D4": -0.65, "B2GP-PLYP-D3(BJ)": -0.83, "CCSD(T)": -0.72}], "agreement": {"margin": 0.05, "all methods": {"on_each_member's_sign": {"agree": 4, "disagree": 0}, "on_each_pair's_order": {"agree": 6, "disagree": 0}}, "PBE0-D3(BJ) against ωB97M-V": {"on_each_member's_sign": {"agree": 4, "disagree": 0}, "on_each_pair's_order": {"agree": 6, "disagree": 0}, "mean_difference": 0.102, "mean_absolute_difference_as_percent_of_the_mean_size": 13.6, "mean_absolute_difference_in_changes_between_members_as_percent_of_their_mean_size": 19.4}, "r²SCAN-D4 against ωB97M-V": {"on_each_member's_sign": {"agree": 4, "disagree": 0}, "on_each_pair's_order": {"agree": 6, "disagree": 0}, "mean_difference": 0.177, "mean_absolute_difference_as_percent_of_the_mean_size": 20.3, "mean_absolute_difference_in_changes_between_members_as_percent_of_their_mean_size": 24.0}, "B2GP-PLYP-D3(BJ) against ωB97M-V": {"on_each_member's_sign": {"agree": 4, "disagree": 0}, "on_each_pair's_order": {"agree": 6, "disagree": 0}, "mean_difference": -0.14, "mean_absolute_difference_as_percent_of_the_mean_size": 17.8, "mean_absolute_difference_in_changes_between_members_as_percent_of_their_mean_size": 12.4}, "CCSD(T) against ωB97M-V": {"on_each_member's_sign": {"agree": 4, "disagree": 0}, "on_each_pair's_order": {"agree": 6, "disagree": 0}, "mean_difference": -0.0475, "mean_absolute_difference_as_percent_of_the_mean_size": 9.7, "mean_absolute_difference_in_changes_between_members_as_percent_of_their_mean_size": 10.6}}}]}